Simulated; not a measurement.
{"layers_of": "N", "formula": "N", "series": "Only the coverage changes.", "face": "W(110)", "about": "Part of a network of reactions for the thermal atomic layer deposition of W on itself. The slab was cut from the crystal at rev-vdW-DF2's lattice (a = 3.172 Å), and is 6.7 Å thick, with its lowest 50% of atoms held. In rev-vdW-DF2's tests of this slab with Cl, CO and an adatom, a finer k-mesh than the energies' moved an energy of adsorption by up to 0.04 eV (2.1%), a wider cell (where the site was the same) by 0.010 eV (0.5%), and more held layers by 0.02 eV (0.8%), where the percentages are of those energies' mean size.", "method": "Plane-wave PAW DFT in our DFT code. rev-vdW-DF2 made the structures and vibrations, from starts that learned potentials proposed, and r²SCAN+rVV10, optB88-vdW and RPBE are single points on those structures. optB88-vdW is close kin to rev-vdW-DF2, so their agreement shows little. RPBE has no dispersion, so it binds large fragments too weakly, to the slab and to each other. A star marks what is adsorbed. Energies are electronic, with no zero-point energy unless they say so. PET-MAD ran with D3 dispersion. The slab is W64, with its lowest 32 atoms held, in a cell of 1.14 nm² by 22.5 Å, with a dipole correction. Its k-mesh is 3×3 for structures and 3×3 for energies, which are extrapolated from a Gaussian smearing of 0.2 eV. Each energy had a search for lower electronic states. rev-vdW-DF2's also tested for a magnet, and the other methods have spin only where it found one. Each layer is the lowest that was found with every copy whole and touching the slab, and with no atom of the slab over about 1.8 Å from its site. It has to repeat with the cell, so an order that doesn't fit is missed. Copies may not come within bonding distance, of about 1.25 single bonds, except by metal, Si or B atoms, or as bare P. Nothing here tests a layer against breaking up, or against a compound of the film.", "known_errors": ["Against 9 binding energies of H, O and small molecules on Ru, Rh and Ir, derived from measurements, the mean absolute error was 0.33 eV (29% of the mean size) in rev-vdW-DF2, 0.49 (43%) in r²SCAN+rVV10, 0.33 (29%) in optB88-vdW and 0.29 (25%) in RPBE. In rev-vdW-DF2, all of them were too strong. RPBE's error is mostly that of NH₃ and two alkanes, which it binds too weakly or not at all. In rev-vdW-DF2, 7 differences between them of over 0.2 eV (0.61 on average) were 25% off, and 100% had the right sign. So rev-vdW-DF2 missed our pass mark (0.2 eV and 25%, with differences under 50% off and 85% right in sign). Trends between faces are barely tested. No measured case had a halogen, a precursor or a large ligand, or was on Mo or a compound.", "Against the 7 densest layers seen in vacuum on Ru and Rh, the mean absolute error was 0.10 of a layer (17% of the mean size) in rev-vdW-DF2, 0.14 (23%) in r²SCAN+rVV10, 0.10 (17%) in optB88-vdW and 0.08 (14%) in RPBE. Ours end where one more molecule binds by under 30 kT, partly at assumed temperatures, and Cl's and Br's were 56% and 31% too dense in rev-vdW-DF2, though slow sticking may limit the measured ones. Against 2 measured falls of binding with coverage on Ru, the mean absolute error was 0.18 eV (41% of the mean size) in rev-vdW-DF2, 0.15 (34%) in r²SCAN+rVV10, 0.18 (40%) in optB88-vdW and 0.07 (16%) in RPBE. So rev-vdW-DF2 met our pass mark (20% in the layers, and 0.2 eV and 50% in the falls). No measured case was of a large ligand, or on Mo or a compound.", "For 42 random fragments and faces, a search twice as long from another seed differed by 0.010 eV a copy on average over 216 counts (4% of their mean change with coverage), and 0.24 at worst, where no atom of the slab had moved by over 0.8 Å. Where one had, it was 0.037 eV a copy on average over 69 counts (11% of their mean change with coverage), and 0.23 at worst.", "In 54 random cases with no spin in the narrower cells, VASP's r²SCAN+rVV10 gave the changes in a copy's mean energy with coverage within 0.011 eV of this program's on average (2.4% of their mean size), and 0.05 eV at worst."], "search": "At each count the learned potential PET-MAD began 64 to 128 relaxations, of ordered and random arrangements and of changes to the lowest. Another learned potential also ranked the lowest, with short anneals. DFT relaxed up to 4 of each count, and a lower one may exist.", "reaction": "½ N2(g) → N*", "how_to_read": "A further copy's energy is the mean for those added since the row before. Structures have z from the clean slab's highest atom. Only the last listed copy vibrates, with everything else still, and it needn't be a typical one.", "clean_face_in_rev-vdW-DF2": {"sides_Å": [[10.99, 0.0], [-3.66, 10.36]], "repeats_of_its_smallest_cell": 16, "work_function_eV": 5.02, "highest_atoms_Å": "W 0.00 0.00 -2.17; W -0.92 2.59 -2.17; W -1.83 5.18 -2.17; W -2.75 7.77 -2.17; W 2.75 0.00 -2.17; W 1.83 2.59 -2.17; W 0.92 5.18 -2.17; W 0.00 7.77 -2.17; W 5.49 0.00 -2.17; W 4.58 2.59 -2.17; W 3.66 5.18 -2.17; W 2.75 7.77 -2.17; W 8.24 0.00 -2.17; W 7.32 2.59 -2.17; W 6.41 5.18 -2.17; W 5.49 7.77 -2.17; W 0.92 1.30 0.00; W 0.00 3.88 0.00; W -0.92 6.47 0.00; W -1.83 9.06 0.00; W 3.66 1.30 0.00; W 2.75 3.88 0.00; W 1.83 6.47 0.00; W 0.92 9.06 0.00; W 6.41 1.29 0.00; W 5.49 3.89 0.00; W 4.58 6.47 0.00; W 3.66 9.06 0.00; W 9.16 1.29 0.00; W 8.24 3.88 0.00; W 7.32 6.47 0.00; W 6.41 9.06 0.00"}, "layers": [{"copies": 1, "per_nm²": 0.9, "each_further_copy_eV": {"rev-vdW-DF2": -1.93, "r²SCAN+rVV10": -2.17, "optB88-vdW": -1.9, "RPBE": -1.52, "range": "0.65 eV, 35% of their mean size (0.27 eV without RPBE)", "signs": "agree"}, "in_rev-vdW-DF2": {"copies_by_their_bonds": {"N to 3 W": 1}, "bonds_to_the_slab_Å": {"N–W": "1.98 to 2.10"}, "mean_bader_charge_e": -1.29, "work_function_eV": 5.08, "largest_move_of_a_slab_atom_Å": 0.09, "the_last_copy's_wavenumbers_cm-1": "256 476 566", "structure_Å": "N 4.14 2.90 1.15"}}, {"copies": 6, "per_nm²": 5.3, "each_further_copy_eV": {"rev-vdW-DF2": -1.99, "r²SCAN+rVV10": -2.19, "optB88-vdW": -1.96, "RPBE": -1.54, "range": "0.65 eV, 34% of their mean size (0.23 eV without RPBE)", "signs": "agree"}, "mean_of_all_copies_eV": {"rev-vdW-DF2": -1.98, "r²SCAN+rVV10": -2.18, "optB88-vdW": -1.95, "RPBE": -1.53}, "in_rev-vdW-DF2": {"copies_by_their_bonds": {"N to 3 W": 5, "N to 4 W": 1}, "bonds_to_the_slab_Å": {"N–W": "1.94 to 2.14"}, "to_the_nearest_other_copy_Å": "3.02 to 3.76", "mean_bader_charge_e": -1.3, "work_function_eV": 5.28, "largest_move_of_a_slab_atom_Å": 0.32, "the_last_copy_is_bonded": "N to 3 W", "the_last_copy's_wavenumbers_cm-1": "401 503 566", "structure_Å": "N 2.34 8.06 1.15; N 4.20 2.92 1.16; N 5.94 7.21 1.21; N -0.67 8.19 1.12; N 10.97 0.01 0.88; N 7.89 2.17 1.11"}}, {"copies": 8, "per_nm²": 7.0, "each_further_copy_eV": {"rev-vdW-DF2": -1.91, "r²SCAN+rVV10": -2.08, "optB88-vdW": -1.84, "RPBE": -1.39, "range": "0.69 eV, 38% of their mean size (0.24 eV without RPBE)", "signs": "agree"}, "mean_of_all_copies_eV": {"rev-vdW-DF2": -1.96, "r²SCAN+rVV10": -2.16, "optB88-vdW": -1.92, "RPBE": -1.5}, "in_rev-vdW-DF2": {"copies_by_their_bonds": {"N to 3 W": 6, "N to 4 W": 2}, "bonds_to_the_slab_Å": {"N–W": "1.93 to 2.18"}, "to_the_nearest_other_copy_Å": "3.02 to 3.50", "mean_bader_charge_e": -1.31, "work_function_eV": 5.27, "largest_move_of_a_slab_atom_Å": 0.35, "the_last_copy_is_bonded": "N to 4 W", "the_last_copy's_wavenumbers_cm-1": "404 505 637", "structure_Å": "N 4.24 2.87 1.16; N 3.09 7.49 1.16; N 6.09 7.15 1.16; N 1.24 3.20 1.16; N 7.89 1.94 1.18; N -1.83 5.18 0.80; N -0.56 8.41 1.18; N 0.00 0.00 0.83"}}, {"copies": 10, "per_nm²": 8.8, "each_further_copy_eV": {"rev-vdW-DF2": -1.22, "r²SCAN+rVV10": -1.34, "optB88-vdW": -1.17, "RPBE": -0.73, "range": "0.61 eV, 55% of their mean size (0.17 eV without RPBE)", "signs": "agree"}, "mean_of_all_copies_eV": {"rev-vdW-DF2": -1.81, "r²SCAN+rVV10": -1.99, "optB88-vdW": -1.77, "RPBE": -1.35}, "in_rev-vdW-DF2": {"copies_by_their_bonds": {"N to 3 W": 8, "N to 4 W": 2}, "bonds_to_the_slab_Å": {"N–W": "1.91 to 2.07"}, "to_the_nearest_other_copy_Å": "2.73 to 3.45", "mean_bader_charge_e": -1.27, "work_function_eV": 5.58, "largest_move_of_a_slab_atom_Å": 0.37, "the_last_copy_is_bonded": "N to 3 W", "the_last_copy's_wavenumbers_cm-1": "492 511 610", "structure_Å": "N 1.18 3.25 1.20; N -0.65 8.43 1.20; N -3.66 10.38 0.80; N -1.82 5.20 0.80; N 3.12 7.33 1.15; N 4.95 2.15 1.15; N 4.13 4.75 1.25; N 2.29 9.93 1.25; N 6.17 7.16 1.19; N 8.00 1.98 1.19"}}, {"copies": 12, "per_nm²": 10.5, "each_further_copy_eV": {"rev-vdW-DF2": -0.72, "r²SCAN+rVV10": -0.84, "optB88-vdW": -0.65, "RPBE": -0.17, "range": "0.67 eV, 113% of their mean size (0.19 eV without RPBE)", "signs": "agree"}, "mean_of_all_copies_eV": {"rev-vdW-DF2": -1.63, "r²SCAN+rVV10": -1.8, "optB88-vdW": -1.58, "RPBE": -1.15}, "in_rev-vdW-DF2": {"copies_by_their_bonds": {"N to 3 W": 9, "N to 4 W": 2, "N to 5 W": 1}, "bonds_to_the_slab_Å": {"N–W": "1.91 to 2.46"}, "to_the_nearest_other_copy_Å": "2.81 to 3.03", "mean_bader_charge_e": -1.27, "work_function_eV": 5.71, "largest_move_of_a_slab_atom_Å": 0.52, "the_last_copy_is_bonded": "N to 4 W", "the_last_copy's_wavenumbers_cm-1": "349 541 623", "structure_Å": "N 0.03 0.03 0.83; N 5.90 5.33 1.26; N 1.14 3.21 1.18; N 4.97 8.05 1.24; N 8.24 7.76 0.35; N 3.04 5.63 1.25; N -0.38 10.18 1.26; N 0.51 7.48 1.25; N 8.02 1.91 1.17; N 4.15 2.90 1.23; N 2.47 9.96 1.23; N 9.14 5.12 0.80"}}, {"copies": 14, "per_nm²": 12.3, "each_further_copy_eV": {"rev-vdW-DF2": -0.45, "r²SCAN+rVV10": -0.61, "optB88-vdW": -0.36, "RPBE": 0.36, "range": "0.97 eV, 218% of their mean size (0.25 eV without RPBE)", "signs": "differ, but only by RPBE's"}, "mean_of_all_copies_eV": {"rev-vdW-DF2": -1.46, "r²SCAN+rVV10": -1.63, "optB88-vdW": -1.41, "RPBE": -0.93}, "in_rev-vdW-DF2": {"copies_by_their_bonds": {"N to 3 W": 10, "N to 5 W": 4}, "bonds_to_the_slab_Å": {"N–W": "1.91 to 2.32"}, "to_the_nearest_other_copy_Å": "2.63 to 2.79", "mean_bader_charge_e": -1.3, "work_function_eV": 5.86, "largest_move_of_a_slab_atom_Å": 0.59, "the_last_copy_is_bonded": "N to 5 W", "the_last_copy's_wavenumbers_cm-1": "337 688 799", "structure_Å": "N 0.88 2.82 1.29; N -1.89 5.24 0.16; N 6.38 2.77 1.28; N 7.75 0.34 1.23; N 6.43 7.49 1.31; N 3.62 7.56 1.32; N 3.64 5.18 0.07; N 3.61 2.80 1.30; N 3.30 -0.39 1.21; N 0.82 7.56 1.24; N 0.88 5.21 0.07; N -1.83 2.82 1.27; N 7.89 10.01 1.29; N 6.35 5.14 0.08"}}, {"copies": 16, "per_nm²": 14.1, "each_further_copy_eV": {"rev-vdW-DF2": -0.68, "r²SCAN+rVV10": -0.81, "optB88-vdW": -0.62, "RPBE": -0.16, "range": "0.65 eV, 115% of their mean size (0.19 eV without RPBE)", "signs": "agree"}, "mean_of_all_copies_eV": {"rev-vdW-DF2": -1.37, "r²SCAN+rVV10": -1.53, "optB88-vdW": -1.31, "RPBE": -0.84}, "in_rev-vdW-DF2": {"copies_by_their_bonds": {"N to 3 W": 12, "N to 5 W": 4}, "bonds_to_the_slab_Å": {"N–W": "1.89 to 2.20"}, "to_the_nearest_other_copy_Å": "2.65 to 2.75", "mean_bader_charge_e": -1.27, "work_function_eV": 6.15, "largest_move_of_a_slab_atom_Å": 0.53, "the_last_copy_is_bonded": "N to 3 W", "the_last_copy's_wavenumbers_cm-1": "453 513 663", "structure_Å": "N 0.37 5.45 1.27; N 7.35 8.03 1.31; N -0.90 8.03 1.31; N 8.25 2.36 1.27; N 0.01 2.36 1.27; N 5.50 2.36 1.27; N 4.60 8.03 1.31; N 1.85 8.03 1.31; N 11.00 -0.01 0.04; N 2.76 -0.01 0.04; N 3.12 5.45 1.27; N 2.75 2.36 1.27; N 8.25 -0.01 0.04; N 5.50 -0.01 0.04; N 5.86 5.45 1.27; N 8.61 5.45 1.27"}}, {"copies": 17, "per_nm²": 14.9, "mean_of_all_copies_eV": {"rev-vdW-DF2": -1.23, "r²SCAN+rVV10": -1.37, "optB88-vdW": -1.2, "RPBE": -0.72}, "in_rev-vdW-DF2": {"copies_by_their_bonds": {"N to 3 W": 12, "N to 5 W": 4, "N to 2 W": 1}, "bonds_to_the_slab_Å": {"N–W": "1.85 to 2.27"}, "to_the_nearest_other_copy_Å": "2.46 to 2.86", "copies_under_a_slab_atom": 2, "mean_bader_charge_e": -1.26, "work_function_eV": 6.07, "largest_move_of_a_slab_atom_Å": 1.4, "the_last_copy_is_bonded": "N to 2 W", "the_last_copy's_wavenumbers_cm-1": "277 536 741", "structure_Å": "N 0.36 5.44 1.26; N 7.31 8.07 1.25; N -1.08 7.89 1.54; N 8.27 2.32 1.21; N 0.03 2.31 1.20; N 5.67 2.49 1.48; N 4.56 8.07 1.24; N 1.90 7.96 1.45; N 0.06 -0.01 -0.02; N -0.78 10.34 0.02; N 3.09 5.44 1.19; N 2.70 2.42 1.35; N 8.18 -0.01 -0.02; N 5.34 0.00 0.00; N 5.83 5.48 1.24; N 8.57 5.42 1.24; N 4.13 0.05 2.60"}}, {"copies": 18, "per_nm²": 15.8, "mean_of_all_copies_eV": {"rev-vdW-DF2": -1.09, "r²SCAN+rVV10": -1.21, "optB88-vdW": -1.08, "RPBE": -0.6}, "in_rev-vdW-DF2": {"copies_by_their_bonds": {"N to 3 W": 12, "N to 5 W": 4, "N to 2 W": 2}, "bonds_to_the_slab_Å": {"N–W": "1.84 to 2.32"}, "to_the_nearest_other_copy_Å": "2.51 to 2.84", "copies_under_a_slab_atom": 4, "mean_bader_charge_e": -1.26, "work_function_eV": 6.07, "largest_move_of_a_slab_atom_Å": 1.35, "the_last_copy_is_bonded": "N to 5 W", "the_last_copy's_wavenumbers_cm-1": "470 508 640", "structure_Å": "N 2.96 2.49 1.42; N 1.38 0.04 2.50; N 0.28 5.42 1.16; N 8.56 5.47 1.21; N 4.45 10.35 -0.07; N 2.62 0.00 -0.07; N 3.06 5.47 1.21; N 7.09 7.90 1.47; N 3.22 10.40 2.50; N 5.48 2.37 1.27; N 4.59 7.98 1.36; N -0.91 7.98 1.36; N 5.78 5.42 1.16; N 1.93 10.31 -0.05; N 1.60 7.90 1.47; N 8.45 2.49 1.42; N -0.01 2.37 1.27; N 11.09 -0.05 -0.05"}}, {"copies": 19, "per_nm²": 16.7, "mean_of_all_copies_eV": {"rev-vdW-DF2": -0.93, "r²SCAN+rVV10": -1.04, "optB88-vdW": -0.92, "RPBE": -0.45}, "in_rev-vdW-DF2": {"copies_by_their_bonds": {"N to 3 W": 12, "N to 5 W": 4, "N to 1 W": 2, "N to 2 W": 1}, "bonds_to_the_slab_Å": {"N–W": "1.70 to 2.26"}, "to_the_nearest_other_copy_Å": "2.60 to 2.97", "copies_under_a_slab_atom": 4, "mean_bader_charge_e": -1.2, "work_function_eV": 6.8, "largest_move_of_a_slab_atom_Å": 1.41, "the_last_copy_is_bonded": "N to 5 W", "the_last_copy's_wavenumbers_cm-1": "467 626 756", "structure_Å": "N 2.73 2.54 1.53; N 1.15 0.22 2.76; N 0.37 5.42 1.22; N 8.54 5.40 1.19; N 4.46 10.32 -0.07; N 2.77 0.14 0.04; N 3.09 5.46 1.15; N 7.32 8.08 1.17; N 3.40 10.24 2.72; N 0.45 10.44 2.50; N 5.63 2.53 1.41; N 4.71 8.00 1.32; N -1.07 7.88 1.44; N 5.82 5.50 1.16; N 1.76 10.22 0.03; N 1.82 7.89 1.60; N 8.22 2.30 1.13; N -0.17 2.44 1.29; N 11.10 0.06 -0.05"}}], "denser_layers": "With 20 copies PET-MAD's relaxations left no such layer: two copies came within bonding distance (22 starts); one of the slab's atoms left its site (10 starts). DFT didn't try that count. Beyond 18 in the cell further copies bind over 3.5 eV more weakly than a lone one in rev-vdW-DF2, so those rows are forced packings. A real layer may saturate well before that, or take up more by rebuilding the face further.", "whether_the_methods_agree_on_further_copies": {"margin_eV": 0.05, "on_each_member's_sign": {"agree": 6, "disagree": 1}, "on_each_pair's_order": {"agree": 18, "disagree": 0, "too_close_to_tell": 3}}, "doubts": ["Some of these results are doubtful; see the notes after them."], "notes_on_the_results": {"doubts": ["With 17, 18, 19 in the cell, atoms of the slab move by up to 1.4 Å, which the listed structures don't show. So those energies include a lifting of atoms or a rebuilding of the face, which wasn't searched for itself. They can lie several eV a cell above the lowest, so no further copy's energy is listed between such a row and the next."]}, "run_times": ["a search for a fragment's layers with the learned potential PET-MAD (86 atoms): 3,096 s on 16 vCPUs (Intel Xeon).", "anneals by molecular dynamics, and relaxations with a learned potential, and not DFT, 10 runs (65 to 83 atoms): 72 to 150 s each on one shared H100.", "relaxations with a learned potential, and not DFT, 10 runs (65 to 83 atoms): 1 to 2 s each on one shared H100.", "rev-vdW-DF2 relaxation of a slab in our DFT code, 35 runs (64 to 83 atoms): 78 to 396 s each on 16 vCPUs (AMD EPYC, Intel Xeon).", "rev-vdW-DF2 single point on a slab in our DFT code, with a search for lower electronic states, 12 runs (64 to 83 atoms): 35 to 982 s each on 16 vCPUs (AMD EPYC, Intel Xeon).", "r²SCAN+rVV10 single point on a slab in our DFT code, with a search for lower electronic states, 11 runs (64 to 83 atoms): 162 to 641 s each on 16 vCPUs (AMD EPYC, Intel Xeon).", "optB88-vdW single point on a slab in our DFT code, with a search for lower electronic states, 11 runs (64 to 83 atoms): 33 to 171 s each on 16 vCPUs (AMD EPYC, Intel Xeon).", "RPBE single point on a slab in our DFT code, with a search for lower electronic states, 11 runs (64 to 83 atoms): 36 to 105 s each on 16 vCPUs (AMD EPYC, Intel Xeon).", "rev-vdW-DF2 force constants of an adsorbate by finite differences in our DFT code, 10 runs (65 to 83 atoms): 134 to 519 s each on 16 vCPUs (AMD EPYC, Intel Xeon)."]}